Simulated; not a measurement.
{"formula": "SnVSbO6", "space_group": "P-31c", "property": "Mössbauer parameters", "of": {"nucleus": "119Sn"}, "method": {"name": "r²SCAN", "program": "dft", "known_error": "In our tests its isomer shifts missed 27 measured ones by 0.12 mm/s on average, and its splittings were typically a quarter off, and too large for tin(II)."}, "notes": ["The parameters are for atoms at rest. Velocities are for the γ ray of 23.87 keV. They are calculated without the U, on the structure and in the magnetic order that r²SCAN+U gave. The splitting has the sign of eQVzz, for the excited level's tabulated quadrupole moment Q of −132 mb (Stone, IAEA, INDC(NDS)-0833, 2021).", "The hyperfine field rests on the calculated magnetic order, leaves out its orbital and dipolar parts, and isn't given as a value. At Sb in Pd₂MnSb it was 15% too large (Phys. Rev. C 13, OSTI 7362589).", "The isomer shift is against CaSnO₃ or SnO₂, from the density at the nucleus by a straight line that is fitted to the measured shifts of 27 sites. How well it ranks similar crystals hasn't been tested.", "Spin–orbit coupling is left out, which can move the gradients at and beside Sn and Sb. In our tests it moved some heavy elements' by next to nothing, and Bi's in Bi₂Se₃ by over half.", "The gradients are those of the magnetic state, whose order, uneven filling of the orbitals or slight distortion can give a site a gradient or an asymmetry that the structure's symmetry forbids.", "The remaining notes are on the crystal's structure and ground state.", "In our tests on oxides, the gap in r²SCAN with a U missed measured ones by 0.5 eV on average, and was about as often too wide as too narrow.", "r²SCAN+U can choose the wrong magnetic order, or give one to a crystal that really has none."], "caution": "The crystal's structure or ground state is in some doubt; see the notes after the results.", "structure": {"cell": {"a": 5.124, "c": 8.873}, "sites": [["Sn", "2b", 0, 0, 0], ["V", "2c", "1/3", "2/3", 0.25], ["Sb", "2d", "2/3", "1/3", 0.25], ["O", "12i", 0.0036, 0.3424, 0.6301]], "relaxed_in": "r²SCAN+U (U = 1 eV on V)", "starting_structure": "a calculated one from the Alexandria database"}, "values": {"sites": {"Sn": {"isomer_shift_mm_per_s": 0.09, "quadrupole_splitting_mm_per_s": 0.05, "Vzz_1e21_V_per_m2": -0.58, "asymmetry": 0.06, "Vzz_axis": "along c", "contact_hyperfine_field_T": null}}}, "ground_state": {"method": "r²SCAN+U", "program": "dft", "energy_above_hull_meV_per_atom": 81, "magnetic_order": "antiferromagnetic"}, "notes_on_the_results": {"notes": ["At Sn the calculation gives a contact hyperfine field of size 12.7 T.", "By Löwdin's projections, Sn's valence shell holds 0.84 s and 1.42 p electrons, of which the p orbital along the axis of Vzz holds 0.48 electrons, and the two across it 0.47 each on average. These counts move charge from anions to cations, so they compare only between sites with like neighbours, and to about 0.03 electron. In our tests an imbalance of under 0.2 electron followed the gradient poorly. In a few test crystals an s electron was worth about +3.6 mm/s of shift, and a p electron −0.4.", "The remaining notes are on the crystal's structure and ground state.", "Another structure of this formula, one built by analogy with a form of CrSnSbO₆, in space group P4_2nm, lies 81 meV per atom below the crystal.", "The electrons with a U may settle in several states, and this is the lowest that a search found in this cell."]}, "run_times": {"this_property": ["r²SCAN single point, 3 runs (36 atoms, spin-polarised): from 31 s (24 k-points) to 80 s (90 k-points) on 16 vCPUs (AMD EPYC), summing to 3.1 min.", "r²SCAN single point with electric field gradients (36 atoms, 90 k-points, spin-polarised): 68 s on 16 vCPUs (AMD EPYC).", "Together these used 67 vCPU-minutes."]}}